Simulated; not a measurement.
{"formula": "BaPbGeS4", "space_group": "P2_1/m", "property": "spin–orbit splittings at the band edges", "method": {"name": "r²SCAN with spin–orbit coupling", "program": "dft", "known_error": "In our tests on 11 semiconductors with no atom heavier than tellurium, r²SCAN's split-off energies were typically 5% under the measured ones (in Carrier and Wei, arXiv:cond-mat/0403409), while its gaps are usually too narrow, and its spin splittings have had only one test against measurement (Sakano et al., arXiv:1205.3005)."}, "notes": ["The bands, and so the gap, were made self-consistent with spin–orbit coupling, with no atom moved.", "The crystal has an inversion, which with time reversal keeps every level twofold, so no band's spins are split.", "Coordinates of k are in the reciprocal axes of the conventional cell.", "The remaining notes are on the crystal's structure and ground state.", "The gap in r²SCAN+rVV10 is typically 20 to 30% too narrow, by our tests.", "With spin–orbit coupling a gap in r²SCAN+rVV10 is usually too narrow, so it needn't be nearer the real one than the gap without."], "structure": {"cell": {"a": 6.718, "b": 6.726, "c": 8.548, "beta": 108.72}, "sites": [["Ba", "2e", 0.2212, 0.25, 0.431], ["Pb", "2e", 0.27, 0.25, 0.9581], ["Ge", "2e", 0.7146, 0.25, 0.804], ["S", "2e", 0.9061, 0.25, 0.0677], ["S", "2e", 0.9117, 0.25, 0.6397], ["S", "4f", 0.4979, 0.0076, 0.2521]], "relaxed_in": "r²SCAN+rVV10", "starting_structure": "a calculated one from the Alexandria database"}, "values": {"r²SCAN_gap_without_the_coupling_eV": 2.68, "r²SCAN_gap_with_the_coupling_eV": 2.49, "valence_top_at": "zone-boundary point k = (0.5, 0, −0.5)", "conduction_bottom_at": "zone-boundary point k = (0.5, 0, −0.5)", "valence_spin_splitting_meV": 0, "valence_spin_splitting_coefficient_α_eV_Å": 0, "conduction_spin_splitting_meV": 0, "conduction_spin_splitting_coefficient_α_eV_Å": 0}, "ground_state": {"method": "r²SCAN+rVV10", "program": "dft", "energy_above_hull_meV_per_atom": 0, "magnetic_order": "none"}, "notes_on_the_results": {"notes": ["Without the coupling, neither edge is a threefold level that lies clear of the other bands, so no split-off energy is given."]}, "run_times": {"this_property": ["r²SCAN single point, 2 runs (14 atoms): 17 s (24 k-points) and 24 s (96 k-points) on 4 vCPUs (Intel Xeon).", "r²SCAN single point with band energies (14 atoms, 24 k-points, bands at 85 k-points): 10 s on 16 vCPUs (Intel Xeon).", "r²SCAN single point with band energies, 2 runs (14 atoms, 24 k-points): 16 s (bands at 10 k-points) and 24 s (bands at 22 k-points) on 4 vCPUs (Intel Xeon).", "r²SCAN+SOC single point with band energies (14 atoms, 24 k-points, with a search for the band edges over many further k-points): 20 s on 16 vCPUs (Intel Xeon).", "Together these used 13 vCPU-minutes."]}}